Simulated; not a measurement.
{"formula": "SrLaCuSe3", "space_group": "Cmcm", "property": "effective masses", "method": {"name": "r²SCAN+rVV10 without spin–orbit coupling or phonons, as the bare bands' conductivity masses, averaged over each edge's carriers at 300 K", "program": "The DFT code and BoltzTraP2 26.3.1", "known_error": "In our tests against HSE06 with spin–orbit coupling, r²SCAN's mean masses were 8% off for the electrons of 12 semiconductors and 13% off for the holes of nine, which were mostly too light."}, "notes": ["A carrier's mass is the harmonic mean over directions.", "The distance to the next band is the least at one k-point, among the states within 0.1 eV of the edge.", "Coordinates of k are in the reciprocal axes of the conventional cell.", "The remaining notes are on the crystal's structure and ground state.", "r²SCAN+rVV10 puts Cu's and Ag's filled d levels too high, so such a compound's gap is typically 0.6 to 1.1 eV too narrow, and can close."], "caution": "The crystal's structure or ground state is in some doubt; see the notes after the results.", "values": {"electron_mass_mₑ": 0.72, "electron_masses_by_direction_mₑ": {"along a": 0.43, "along b": 1.1, "along c": 1.1}, "electron_density_of_states_mass_mₑ": 0.82, "effective_density_of_conduction_states_at_300_K_per_cm3": 1.9e+19, "conduction_bottom_at": "zone-boundary point k = (0, 1, 0)", "distance_to_the_next_conduction_band_eV": 0.36, "hole_mass_mₑ": 1.5, "hole_masses_by_direction_mₑ": {"along a": 1.2, "along b": 1.7, "along c": 1.9}, "hole_density_of_states_mass_mₑ": 2.3, "effective_density_of_valence_states_at_300_K_per_cm3": 8.8e+19, "valence_top_at": "Γ", "distance_to_the_next_valence_band_eV": 0.0}, "structure": {"cell": {"a": 4.183, "b": 13.425, "c": 11.145}, "sites": [["Sr", "4c", 0, 0.2503, 0.25], ["La", "4a", 0, 0, 0], ["Cu", "4c", 0, 0.5297, 0.25], ["Se", "4c", 0, 0.9225, 0.25], ["Se", "8f", 0, 0.3558, 0.5788]], "relaxed_in": "r²SCAN+rVV10", "starting_structure": "a calculated one from the Open Quantum Materials Database"}, "ground_state": {"method": "r²SCAN+rVV10", "program": "dft", "energy_above_hull_meV_per_atom": 21, "magnetic_order": "none"}, "notes_on_the_results": {"notes": ["The remaining notes are on the crystal's structure and ground state.", "The crystal lies 21 meV per atom above another structure of this formula, one built by analogy with a form of SrLaCuS₃, in space group Pnma."]}, "run_times": {"this_property": ["r²SCAN+rVV10 single point with band energies, 6 runs (12 atoms, 40 k-points): from 10 s (bands at 42 k-points) to 28 s (bands at 320 k-points) on 16 vCPUs (AMD EPYC), summing to 1.9 min.", "BoltzTraP2, band interpolation and Boltzmann transport (12 atoms, 6 bands, 478 irreducible k-points): 12 s on 4 vCPUs (Intel Xeon).", "Together these used 32 vCPU-minutes."]}}